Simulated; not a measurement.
{"formula": "Sr3Ta2O8", "space_group": "C2/c", "property": "Bader charges", "method": {"name": "r²SCAN, with Bader's analysis of the density", "program": "our DFT code", "known_error": "In our tests on over 100 crystals, our DFT code's and VASP's mean charges of an element differed by 0.01 e in the median, and by about 0.3 e at most, in perchlorates, where our DFT code's match a calculation with all the electrons."}, "notes": ["A Bader charge is not an oxidation state: in a salt it's usually smaller, and in an alloy it also counts how the atoms share the space.", "Our own script averages the atoms' charges, and gives any maximum of the density on a bond between two like atoms of a non-metal or metalloid to those atoms.", "The values leave out spin–orbit coupling.", "The remaining notes are on the crystal's structure and ground state.", "In a wide-gap oxide of Ti, V, Nb, Ta, Mo or W, the gap in r²SCAN is typically 0 to 15% below the measured edge of absorption, by our tests."], "values": {"mean_charges_e": {"Sr": 1.63, "Ta": 2.93, "O": -1.34}, "mean_basin_volumes_Å3": {"Sr": 17.4, "Ta": 9.8, "O": 15.9}}, "structure": {"cell": {"a": 9.884, "b": 9.082, "c": 9.61, "beta": 112.72}, "sites": [["Sr", "4e", 0, 0.2393, 0.25], ["Sr", "8f", 0.1845, 0.0534, 0.0027], ["Ta", "8f", 0.0668, 0.357, 0.6228], ["O", "8f", 0.0467, 0.4499, 0.4134], ["O", "8f", 0.0552, 0.1774, 0.5208], ["O", "8f", 0.1199, 0.2914, 0.8459], ["O", "8f", 0.2311, 0.0886, 0.297]], "relaxed_in": "r²SCAN", "starting_structure": "a calculated one from the Alexandria database"}, "ground_state": {"method": "r²SCAN", "program": "our DFT code", "energy_above_hull_meV_per_atom": 68, "magnetic_order": "none"}, "run_times": {"this_property": ["Our DFT code, r²SCAN single point with Bader charges (26 atoms, 96 k-points): 15 s on 16 vCPUs (AMD EPYC)."]}}